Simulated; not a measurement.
{"formula": "CuAlTe2", "space_group": "I-42d", "property": "band gap", "method": {"name": "HSE06, without phonons or spin–orbit coupling, but for the values that name the coupling", "program": "dft", "known_error": "In our tests on 80 compounds of Cu or Ag, HSE06 missed the measured gap by 0.35 eV on average, and was usually too narrow."}, "notes": ["The change that spin–orbit coupling makes to the gap is from HSE06 made self-consistent with it."], "values": {"band_gap_eV": 2.26, "gap_type": "direct", "valence_top_at": "Γ", "conduction_bottom_at": "Γ", "least_direct_gap_eV": 2.26, "band_gap_with_spin_orbit_eV": 2.04, "least_direct_gap_with_spin_orbit_eV": 2.04}, "measured": ["The measured band gap is 2.18 eV, at 80 K, by optical absorption, on a single crystal, taken here to be of the form with space group I-42d (Bodnar, 2003).", "A measured gap includes the effects of vibrations and of spin–orbit coupling, which usually narrow it, and an optical one is lower again by the exciton's binding. Where the gap is indirect, a value that isn't said to be direct or indirect may be the lowest direct gap.", "Measured: band gap 2.06 eV (chalcopyrite, 300 K).", "Measured: band gap 2.06 eV (approximate).", "Measured: band gap 2.06 eV."], "structure": {"cell": {"a": 6.015, "c": 11.953}, "sites": [["Cu", "4a", 0, 0, 0], ["Al", "4b", 0, 0, 0.5], ["Te", "8d", 0.2408, 0.25, 0.125]], "relaxed_in": "r²SCAN+rVV10", "starting_structure": "a calculated one from the Materials Project"}, "ground_state": {"method": "r²SCAN+rVV10", "program": "dft", "energy_above_hull_meV_per_atom": 0, "band_gap_eV": 1.7, "band_gap_with_spin_orbit_eV": 1.54, "magnetic_order": "none"}, "run_times": {"this_property": ["HSE06 single point with band energies, 2 runs (8 atoms): 19 s (16 k-points, bands at 1 k-point) and 56 s (75 k-points, bands at 4 k-points) on 16 vCPUs (AMD EPYC).", "HSE06+SOC single point with band energies (8 atoms, 16 k-points, bands at 1 k-point): 2.5 min on 16 vCPUs (Intel Xeon).", "Together these used 60 vCPU-minutes."]}}